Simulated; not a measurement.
{"formula": "Zr4CoGa12", "space_group": "Im-3m", "property": "Bader charges", "method": {"name": "r²SCAN, with Bader's analysis of the density", "program": "our DFT code", "known_error": "In our tests on over 100 crystals, our DFT code's and VASP's mean charges of an element differed by 0.01 e in the median, and by about 0.3 e at most, in perchlorates, where our DFT code's match a calculation with all the electrons."}, "notes": ["Sites are numbered by element in the order of the structure's list, and are given only where an element's atoms differ by 0.05 e or more.", "A Bader charge is not an oxidation state: in a salt it's usually smaller, and in an alloy it also counts how the atoms share the space.", "Our own script averages the atoms' charges, and gives any maximum of the density on a bond between two like atoms of a non-metal or metalloid to those atoms.", "Electrons between the atoms, as in an electride, count as an atom's unless the density has a maximum there.", "The remaining notes are on the crystal's structure and ground state.", "r²SCAN puts the magnetic metals Cr, Fe and Co too low in energy beside many of their compounds, so one that has been made can seem unstable, most of all where that element is among its competing phases."], "structure": {"cell": {"a": 8.245}, "sites": [["Zr", "8c", 0.25, 0.25, 0.25], ["Co", "2a", 0, 0, 0], ["Ga", "12d", 0.25, 0, 0.5], ["Ga", "12e", 0.2847, 0, 0]], "relaxed_in": "r²SCAN", "starting_structure": "a calculated one from the Alexandria database"}, "values": {"mean_charges_e": {"Zr": 1.38, "Co": -0.52, "Ga": -0.42}, "charges_of_unlike_sites_e": {"Ga1": -0.44, "Ga2": -0.39}, "mean_basin_volumes_Å3": {"Zr": 15.1, "Co": 13.8, "Ga": 17.2}}, "ground_state": {"method": "r²SCAN", "program": "our DFT code", "energy_above_hull_meV_per_atom": 75, "magnetic_order": "none"}, "run_times": {"this_property": ["Our DFT code, r²SCAN single point with Bader charges (17 atoms, 10×10×10 k-mesh): 29 s on 16 vCPUs (Intel Xeon)."]}}